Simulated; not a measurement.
{"series": "Permittivity and gap: perovskite BaTiO₃ with 1 M for Ba and 1 Nb for Ti in 8 formula units, with its cations in a quasi-random order, stress-free", "what_changes": "M", "about": "These values are gathered from the members' own records, and the series may have further members that aren't given here. A pair of members is compared in the methods that have both. The methods disagree on it if two put it in opposite orders, each by more than any stated margin, and it's otherwise too close to tell if one is within that margin. Signs are counted likewise. A percentage is null where the mean size is within the margin. Agreement between methods doesn't show that they're right.", "quantities": [{"quantity": "1000 over the mean static permittivity", "methods_and_checks": ["DFT in VASP at 0 K, in small ordered cells, from structures that the learned potential PET-MAD proposed. Each functional has its own relaxations. A ferroelectric cell's permittivity is that of one frozen domain. So a dopant or strain that makes it more polar can lower it here, and yet raise it at room temperature, by bringing the Curie point nearer. No such permittivity has a check against measurements. Of the checks against measurements that bear on such cells, r²SCAN+rVV10 passed 2 and missed 3, as the members' records say. It missed the check of changes with doping and alloying. A doped cell is one arrangement in one shape of cell, either of which can decide the sign of a change."], "members": [{"member": "K", "note": "By formal charges, its ions' shifts give a polarisation in µC/cm² of 21.8 in r²SCAN+rVV10, 21.4 in PBEsol and 17 in the LDA. Its own record lists a doubt.", "r²SCAN+rVV10": 16.5, "PBEsol": 15.6, "LDA": 12.9}, {"member": "Na", "note": "By formal charges, its ions' shifts give a polarisation in µC/cm² of 21.5 in r²SCAN+rVV10, 21.1 in PBEsol and 17.6 in the LDA. Its own record lists a doubt.", "r²SCAN+rVV10": 14.1, "PBEsol": 14.0, "LDA": 12.5}], "agreement": {"margin": 0.4, "all methods": {"on_each_member's_sign": {"agree": 2, "disagree": 0}, "on_each_pair's_order": {"agree": 0, "disagree": 0, "too_close_to_tell": 1}}, "PBEsol against r²SCAN+rVV10": {"on_each_member's_sign": {"agree": 2, "disagree": 0}, "on_each_pair's_order": {"agree": 1, "disagree": 0}, "mean_difference": -0.5, "mean_absolute_difference_as_percent_of_the_mean_size": 3.3, "mean_absolute_difference_in_changes_between_members_as_percent_of_their_mean_size": 33.3}, "LDA against r²SCAN+rVV10": {"on_each_member's_sign": {"agree": 2, "disagree": 0}, "on_each_pair's_order": {"agree": 0, "disagree": 0, "too_close_to_tell": 1}, "mean_difference": -2.6, "mean_absolute_difference_as_percent_of_the_mean_size": 17.0, "mean_absolute_difference_in_changes_between_members_as_percent_of_their_mean_size": 83.3}}}, {"quantity": "the permittivity between fields of ±1 MV/cm along the most polarisable axis", "methods_and_checks": ["DFT in VASP at 0 K, in small ordered cells, from structures that the learned potential PET-MAD proposed. Each functional has its own relaxations. Of the checks against measurements that bear on such cells, r²SCAN+rVV10 passed none and missed 1, as the members' records say. A doped cell is one arrangement in one shape of cell, either of which can decide the sign of a change."], "members": [{"member": "K", "note": "The field switches it in the LDA. Its own record lists a doubt.", "r²SCAN+rVV10": 71.1, "PBEsol": 74.0, "LDA": 246.0}, {"member": "Na", "note": "The field switches it in the LDA. Its own record lists a doubt.", "r²SCAN+rVV10": 71.5, "PBEsol": 74.6, "LDA": 250.0}], "agreement": {"margin": 2.1, "all methods": {"on_each_member's_sign": {"agree": 2, "disagree": 0}, "on_each_pair's_order": {"agree": 0, "disagree": 0, "too_close_to_tell": 1}}, "PBEsol against r²SCAN+rVV10": {"on_each_member's_sign": {"agree": 2, "disagree": 0}, "on_each_pair's_order": {"agree": 0, "disagree": 0, "too_close_to_tell": 1}, "mean_difference": 3.0, "mean_absolute_difference_as_percent_of_the_mean_size": 4.2, "mean_absolute_difference_in_changes_between_members_as_percent_of_their_mean_size": null}, "LDA against r²SCAN+rVV10": {"on_each_member's_sign": {"agree": 2, "disagree": 0}, "on_each_pair's_order": {"agree": 0, "disagree": 0, "too_close_to_tell": 1}, "mean_difference": 177.0, "mean_absolute_difference_as_percent_of_the_mean_size": 247.8, "mean_absolute_difference_in_changes_between_members_as_percent_of_their_mean_size": null}}}, {"quantity": "the gap, in eV", "methods_and_checks": ["DFT in VASP at 0 K, in small ordered cells, from structures that the learned potential PET-MAD proposed. Each functional has its own relaxations, but for the hybrids and any G₀W₀, which are on the r²SCAN+rVV10 structures. Of the checks against measurements that bear on such cells, HSE06 passed 1 and missed none, as the members' records say. A doped cell is one arrangement in one shape of cell, either of which can decide the sign of a change."], "members": [{"member": "K", "note": "Its own record lists a doubt.", "r²SCAN+rVV10": 2.52, "PBEsol": 2.11, "LDA": 1.98, "HSE06": 3.59, "dielectric-dependent hybrid": 3.63}, {"member": "Na", "note": "Its own record lists a doubt.", "r²SCAN+rVV10": 2.52, "PBEsol": 2.12, "LDA": 2.0, "HSE06": 3.59, "dielectric-dependent hybrid": 3.63}], "agreement": {"margin": 0.02, "all methods": {"on_each_member's_sign": {"agree": 2, "disagree": 0}, "on_each_pair's_order": {"agree": 0, "disagree": 0, "too_close_to_tell": 1}}, "PBEsol against r²SCAN+rVV10": {"on_each_member's_sign": {"agree": 2, "disagree": 0}, "on_each_pair's_order": {"agree": 0, "disagree": 0, "too_close_to_tell": 1}, "mean_difference": -0.405, "mean_absolute_difference_as_percent_of_the_mean_size": 16.1, "mean_absolute_difference_in_changes_between_members_as_percent_of_their_mean_size": null}, "LDA against r²SCAN+rVV10": {"on_each_member's_sign": {"agree": 2, "disagree": 0}, "on_each_pair's_order": {"agree": 0, "disagree": 0, "too_close_to_tell": 1}, "mean_difference": -0.53, "mean_absolute_difference_as_percent_of_the_mean_size": 21.0, "mean_absolute_difference_in_changes_between_members_as_percent_of_their_mean_size": null}, "HSE06 against r²SCAN+rVV10": {"on_each_member's_sign": {"agree": 2, "disagree": 0}, "on_each_pair's_order": {"agree": 0, "disagree": 0, "too_close_to_tell": 1}, "mean_difference": 1.07, "mean_absolute_difference_as_percent_of_the_mean_size": 42.5, "mean_absolute_difference_in_changes_between_members_as_percent_of_their_mean_size": null}, "dielectric-dependent hybrid against r²SCAN+rVV10": {"on_each_member's_sign": {"agree": 2, "disagree": 0}, "on_each_pair's_order": {"agree": 0, "disagree": 0, "too_close_to_tell": 1}, "mean_difference": 1.11, "mean_absolute_difference_as_percent_of_the_mean_size": 44.0, "mean_absolute_difference_in_changes_between_members_as_percent_of_their_mean_size": null}}}]}